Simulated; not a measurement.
{"material": "amorphous AlInO₃ on GaN", "family": "amorphous insulators on GaN and silicon carbide", "design": {"channel": "GaN", "host": "Al", "guest": "In", "share": 0.5, "nitrogen": 0}, "what": "one periodic stack of amorphous AlInO₃ and GaN(0001), with two interfaces", "formula": "Al25Ga120In25H18N120O84", "method": "Quenched from the melt with the learned potential PET-MAD, and partly relaxed in r²SCAN with the channel's inner planes held. The barriers use this stack's line-up, HSE06 edges for the channel, and dielectric-dependent PBE0 edges for the vibrating glass. The channel is two mirrored halves, whose backs are capped with hydrogen and face each other across a gap.", "check_against_measurements": {"summary": "Barriers for holes were compared with 18 photoemission values from three groups, mostly of simple oxides on GaN. A change of insulator within one group's values was 0.63 eV off, against 1.03 eV for predicting no change, but among the metal oxides alone it was hardly better than predicting no change. Barriers for electrons failed the same check (1.6 eV off, no better than no change), and oxynitrides, the interface's own dipole and the other properties are unchecked.", "properties": {"barrier for holes": {"bar": "missed, with an error in a change of 0.63 eV, where 0.5 was allowed and predicting no change gives 1.03", "least_change_taken_as_resolved": "0.65 eV"}}, "failed": {"barrier for electrons": "an error in a change of 1.63 eV, against a bar of 0.50 and 1.60 for predicting no change"}}, "known_limit": "Against 12 measured cases on GaN and SiC, ten of this method's conduction edges were within about 0.8 eV, as often high as low. MgO's was about 3 eV too low, and that of an oxide of Al and Ti 1.5 eV too high. So a change in the barrier for electrons between insulators was no better than predicting none.", "caveats": ["By our own rule, a cell is partly crystallised if its cations' strongest Bragg peak is over half a perfect crystal's. Glassy ones have 0.15 to 0.4 of it, and some lie between.", "The hybrid's gaps of these glasses can miss those of real films by about 2 eV either way. Silica's is 9.9 eV against a measured 8.9 (Afanas'ev and Stesmans, 2000), and MgO's barriers on GaN are 2.3 eV for holes and 0.1 for electrons, against a measured 1.2 and 2.8 (Supardan and colleagues, 2019)."], "against_photoemission": "This very pair wasn't compared. In the check's Al₂O₃ on GaN, the insulator's conduction edge over the channel's valence edge is 0.13 eV above the median of 3 series of measurements (whose values span 0.8 eV), and the barrier for holes is within 0.1 eV of the median of 2 series of measurements (whose values span 0.8 eV). In the check's Al₀.₆₄Ti₀.₃₆O₁.₆₈ on GaN, the insulator's conduction edge over the channel's valence edge is 1.55 eV above one group's measured value, and the barrier for holes is 0.66 eV above one group's measured value. This design may miss by another amount.", "quench_ps": 13.8, "partly_crystallised": false, "strongest_bragg_peak_of_the_cations": 0.229, "barriers_ev": {"electrons": -0.547, "holes": 1.644}, "r2scan_gap_at_one_k_point_ev": 1.936, "largest_force_left_ev_angstrom": 0.063, "structure_from_learned_potential": {"lattice_angstrom": [[9.567, 5.524, 0.0], [-9.567, 5.524, 0.0], [0.0, 0.0, 47.38]], "sites_fractional": [["Ga", 0.9987, 0.4988, 0.5931], ["Ga", 0.1676, 0.8353, 0.5931], ["Ga", 0.0021, 0.0012, 0.5923], ["Ga", 0.1663, 0.3306, 0.5937], ["Ga", 0.3326, 0.6659, 0.5939], ["Ga", 0.3305, 0.1638, 0.5918], ["Ga", 0.4978, 0.4966, 0.5921], ["Ga", 0.6609, 0.8295, 0.5899], ["Ga", 0.4955, 0.001, 0.5925], ["Ga", 0.6675, 0.3326, 0.5914], ["Ga", 0.8347, 0.6689, 0.5913], ["Ga", 0.8336, 0.1643, 0.5914], ["N", 0.1654, 0.666, 0.5801], ["N", 0.3305, 0.9989, 0.5779], ["N", 0.1668, 0.1676, 0.5781], ["N", 0.3318, 0.4997, 0.5796], ["N", 0.4938, 0.8333, 0.5783], ["N", 0.4996, 0.3307, 0.5788], ["N", 0.6642, 0.6626, 0.5779], ["N", 0.8323, 0.9972, 0.5789], ["N", 0.666, 0.1644, 0.5786], ["N", 0.8339, 0.5003, 0.5786], ["N", 0.0026, 0.8352, 0.5784], ["N", 0.0012, 0.3333, 0.5791], ["Ga", 0.1667, 0.6668, 0.5383], ["Ga", 0.3328, 0.9997, 0.5373], ["Ga", 0.1668, 0.1671, 0.5375], ["Ga", 0.3329, 0.5001, 0.5381], ["Ga", 0.4983, 0.8332, 0.5375], ["Ga", 0.4998, 0.3329, 0.5375], ["Ga", 0.6663, 0.6656, 0.5371], ["Ga", 0.8337, 0.9998, 0.5374], ["Ga", 0.6662, 0.1659, 0.5375], ["Ga", 0.8338, 0.5002, 0.5375], ["Ga", 0.001, 0.834, 0.5375], ["Ga", 0.0009, 0.3338, 0.5378], ["N", 0.0, 0.5, 0.5239], ["N", 0.1667, 0.8333, 0.5239], ["N", 0.0, 0.0, 0.5239], ["N", 0.1667, 0.3333, 0.5239], ["N", 0.3333, 0.6667, 0.5239], ["N", 0.3333, 0.1667, 0.5239], ["N", 0.5, 0.5, 0.5239], ["N", 0.6667, 0.8333, 0.5239], ["N", 0.5, 0.0, 0.5239], ["N", 0.6667, 0.3333, 0.5239], ["N", 0.8333, 0.6667, 0.5239], ["N", 0.8333, 0.1667, 0.5239], ["Ga", 0.0, 0.5, 0.4826], ["Ga", 0.1667, 0.8333, 0.4826], ["Ga", 0.0, 0.0, 0.4826], ["Ga", 0.1667, 0.3333, 0.4826], ["Ga", 0.3333, 0.6667, 0.4826], ["Ga", 0.3333, 0.1667, 0.4826], ["Ga", 0.5, 0.5, 0.4826], ["Ga", 0.6667, 0.8333, 0.4826], ["Ga", 0.5, 0.0, 0.4826], ["Ga", 0.6667, 0.3333, 0.4826], ["Ga", 0.8333, 0.6667, 0.4826], ["Ga", 0.8333, 0.1667, 0.4826], ["N", 0.1667, 0.6667, 0.469], ["N", 0.3333, 1.0, 0.469], ["N", 0.1667, 0.1667, 0.469], ["N", 0.3333, 0.5, 0.469], ["N", 0.5, 0.8333, 0.469], ["N", 0.5, 0.3333, 0.469], ["N", 0.6667, 0.6667, 0.469], ["N", 0.8333, 1.0, 0.469], ["N", 0.6667, 0.1667, 0.469], ["N", 0.8333, 0.5, 0.469], ["N", 0.0, 0.8333, 0.469], ["N", 1.0, 0.3333, 0.469], ["Ga", 0.1667, 0.6667, 0.4277], ["Ga", 0.3333, 1.0, 0.4277], ["Ga", 0.1667, 0.1667, 0.4277], ["Ga", 0.3333, 0.5, 0.4277], ["Ga", 0.5, 0.8333, 0.4277], ["Ga", 0.5, 0.3333, 0.4277], ["Ga", 0.6667, 0.6667, 0.4277], ["Ga", 0.8333, 1.0, 0.4277], ["Ga", 0.6667, 0.1667, 0.4277], ["Ga", 0.8333, 0.5, 0.4277], ["Ga", 0.0, 0.8333, 0.4277], ["Ga", 1.0, 0.3333, 0.4277], ["N", 0.0, 0.5, 0.4142], ["N", 0.1667, 0.8333, 0.4142], ["N", 0.0, 0.0, 0.4142], ["N", 0.1667, 0.3333, 0.4142], ["N", 0.3333, 0.6667, 0.4142], ["N", 0.3333, 0.1667, 0.4142], ["N", 0.5, 0.5, 0.4142], ["N", 0.6667, 0.8333, 0.4142], ["N", 0.5, 0.0, 0.4142], ["N", 0.6667, 0.3333, 0.4142], ["N", 0.8333, 0.6667, 0.4142], ["N", 0.8333, 0.1667, 0.4142], ["Ga", 0.0, 0.5, 0.3729], ["Ga", 0.1667, 0.8333, 0.3729], ["Ga", 0.0, 0.0, 0.3729], ["Ga", 0.1667, 0.3333, 0.3729], ["Ga", 0.3333, 0.6667, 0.3729], ["Ga", 0.3333, 0.1667, 0.3729], ["Ga", 0.5, 0.5, 0.3729], ["Ga", 0.6667, 0.8333, 0.3729], ["Ga", 0.5, 0.0, 0.3729], ["Ga", 0.6667, 0.3333, 0.3729], ["Ga", 0.8333, 0.6667, 0.3729], ["Ga", 0.8333, 0.1667, 0.3729], ["N", 0.1667, 0.6667, 0.3594], ["N", 0.3333, 1.0, 0.3594], ["N", 0.1667, 0.1667, 0.3594], ["N", 0.3333, 0.5, 0.3594], ["N", 0.5, 0.8333, 0.3594], ["N", 0.5, 0.3333, 0.3594], ["N", 0.6667, 0.6667, 0.3594], ["N", 0.8333, 1.0, 0.3594], ["N", 0.6667, 0.1667, 0.3594], ["N", 0.8333, 0.5, 0.3594], ["N", 0.0, 0.8333, 0.3594], ["N", 1.0, 0.3333, 0.3594], ["H", 0.3333, 1.0, 0.3379], ["H", 0.1667, 0.1667, 0.3379], ["H", 0.3333, 0.5, 0.3379], ["H", 0.5, 0.8333, 0.3379], ["H", 0.6667, 0.6667, 0.3379], ["H", 0.6667, 0.1667, 0.3379], ["H", 0.8333, 0.5, 0.3379], ["H", 0.0, 0.8333, 0.3379], ["H", 1.0, 0.3333, 0.3379], ["Ga", 0.0075, 0.4961, 0.9981], ["Ga", 0.169, 0.8295, 0.9975], ["Ga", 0.002, 0.9972, 0.0005], ["Ga", 0.1705, 0.3314, 0.001], ["Ga", 0.339, 0.6596, 0.0004], ["Ga", 0.3298, 0.1624, 0.0001], ["Ga", 0.5054, 0.4971, 0.0031], ["Ga", 0.6678, 0.8316, 0.0022], ["Ga", 0.5016, 0.9976, 0.0001], ["Ga", 0.6669, 0.3277, 0.9979], ["Ga", 0.8398, 0.6701, 0.9976], ["Ga", 0.8357, 0.1659, 0.9999], ["N", 0.1722, 0.6641, 0.0127], ["N", 0.3335, 0.9961, 0.0126], ["N", 0.1649, 0.1636, 0.0144], ["N", 0.3375, 0.4961, 0.0147], ["N", 0.4999, 0.8298, 0.014], ["N", 0.5033, 0.3286, 0.0141], ["N", 0.6734, 0.666, 0.0141], ["N", 0.8342, 0.9988, 0.0141], ["N", 0.6677, 0.1646, 0.0131], ["N", 0.8368, 0.4982, 0.0103], ["N", 0.0056, 0.8317, 0.0133], ["N", 0.0017, 0.3312, 0.0139], ["Ga", 0.1672, 0.6666, 0.054], ["Ga", 0.3327, 0.9989, 0.0541], ["Ga", 0.1664, 0.1663, 0.055], ["Ga", 0.3334, 0.4996, 0.0554], ["Ga", 0.4996, 0.8328, 0.055], ["Ga", 0.5006, 0.3319, 0.0548], ["Ga", 0.6686, 0.6669, 0.055], ["Ga", 0.834, 0.0006, 0.0549], ["Ga", 0.6669, 0.1668, 0.0544], ["Ga", 0.8338, 0.4998, 0.0532], ["Ga", 0.0011, 0.833, 0.0543], ["Ga", 0.0, 0.3334, 0.0546], ["N", 0.0, 0.5, 0.0683], ["N", 0.1667, 0.8333, 0.0683], ["N", 0.0, 0.0, 0.0683], ["N", 0.1667, 0.3333, 0.0683], ["N", 0.3333, 0.6667, 0.0683], ["N", 0.3333, 0.1667, 0.0683], ["N", 0.5, 0.5, 0.0683], ["N", 0.6667, 0.8333, 0.0683], ["N", 0.5, 0.0, 0.0683], ["N", 0.6667, 0.3333, 0.0683], ["N", 0.8333, 0.6667, 0.0683], ["N", 0.8333, 0.1667, 0.0683], ["Ga", 0.0, 0.5, 0.1096], ["Ga", 0.1667, 0.8333, 0.1096], ["Ga", 0.0, 0.0, 0.1096], ["Ga", 0.1667, 0.3333, 0.1096], ["Ga", 0.3333, 0.6667, 0.1096], ["Ga", 0.3333, 0.1667, 0.1096], ["Ga", 0.5, 0.5, 0.1096], ["Ga", 0.6667, 0.8333, 0.1096], ["Ga", 0.5, 0.0, 0.1096], ["Ga", 0.6667, 0.3333, 0.1096], ["Ga", 0.8333, 0.6667, 0.1096], ["Ga", 0.8333, 0.1667, 0.1096], ["N", 0.1667, 0.6667, 0.1231], ["N", 0.3333, 1.0, 0.1231], ["N", 0.1667, 0.1667, 0.1231], ["N", 0.3333, 0.5, 0.1231], ["N", 0.5, 0.8333, 0.1231], ["N", 0.5, 0.3333, 0.1231], ["N", 0.6667, 0.6667, 0.1231], ["N", 0.8333, 1.0, 0.1231], ["N", 0.6667, 0.1667, 0.1231], ["N", 0.8333, 0.5, 0.1231], ["N", 0.0, 0.8333, 0.1231], ["N", 1.0, 0.3333, 0.1231], ["Ga", 0.1667, 0.6667, 0.1644], ["Ga", 0.3333, 1.0, 0.1644], ["Ga", 0.1667, 0.1667, 0.1644], ["Ga", 0.3333, 0.5, 0.1644], ["Ga", 0.5, 0.8333, 0.1644], ["Ga", 0.5, 0.3333, 0.1644], ["Ga", 0.6667, 0.6667, 0.1644], ["Ga", 0.8333, 1.0, 0.1644], ["Ga", 0.6667, 0.1667, 0.1644], ["Ga", 0.8333, 0.5, 0.1644], ["Ga", 0.0, 0.8333, 0.1644], ["Ga", 1.0, 0.3333, 0.1644], ["N", 0.0, 0.5, 0.178], ["N", 0.1667, 0.8333, 0.178], ["N", 0.0, 0.0, 0.178], ["N", 0.1667, 0.3333, 0.178], ["N", 0.3333, 0.6667, 0.178], ["N", 0.3333, 0.1667, 0.178], ["N", 0.5, 0.5, 0.178], ["N", 0.6667, 0.8333, 0.178], ["N", 0.5, 0.0, 0.178], ["N", 0.6667, 0.3333, 0.178], ["N", 0.8333, 0.6667, 0.178], ["N", 0.8333, 0.1667, 0.178], ["Ga", 0.0, 0.5, 0.2193], ["Ga", 0.1667, 0.8333, 0.2193], ["Ga", 0.0, 0.0, 0.2193], ["Ga", 0.1667, 0.3333, 0.2193], ["Ga", 0.3333, 0.6667, 0.2193], ["Ga", 0.3333, 0.1667, 0.2193], ["Ga", 0.5, 0.5, 0.2193], ["Ga", 0.6667, 0.8333, 0.2193], ["Ga", 0.5, 0.0, 0.2193], ["Ga", 0.6667, 0.3333, 0.2193], ["Ga", 0.8333, 0.6667, 0.2193], ["Ga", 0.8333, 0.1667, 0.2193], ["N", 0.1667, 0.6667, 0.2328], ["N", 0.3333, 1.0, 0.2328], ["N", 0.1667, 0.1667, 0.2328], ["N", 0.3333, 0.5, 0.2328], ["N", 0.5, 0.8333, 0.2328], ["N", 0.5, 0.3333, 0.2328], ["N", 0.6667, 0.6667, 0.2328], ["N", 0.8333, 1.0, 0.2328], ["N", 0.6667, 0.1667, 0.2328], ["N", 0.8333, 0.5, 0.2328], ["N", 0.0, 0.8333, 0.2328], ["N", 1.0, 0.3333, 0.2328], ["H", 0.3333, 1.0, 0.2543], ["H", 0.1667, 0.1667, 0.2543], ["H", 0.3333, 0.5, 0.2543], ["H", 0.5, 0.8333, 0.2543], ["H", 0.6667, 0.6667, 0.2543], ["H", 0.6667, 0.1667, 0.2543], ["H", 0.8333, 0.5, 0.2543], ["H", 0.0, 0.8333, 0.2543], ["H", 1.0, 0.3333, 0.2543], ["In", 0.1475, 0.6583, 0.6585], ["O", 0.0167, 0.46, 0.8137], ["In", 0.1018, 0.15, 0.8235], ["O", 0.7949, 0.5569, 0.8288], ["In", 0.3904, 0.9173, 0.7202], ["Al", 0.5239, 0.2885, 0.7555], ["O", 0.6701, 0.5007, 0.6783], ["O", 0.8405, 0.1858, 0.6302], ["O", 0.2181, 0.3586, 0.8106], ["O", 0.1783, 0.315, 0.6323], ["O", 0.6116, 0.1924, 0.7542], ["O", 0.016, 0.6968, 0.8905], ["O", 0.8161, 0.2561, 0.6785], ["In", 0.2802, 0.9362, 0.8236], ["O", 0.3049, 0.0391, 0.7328], ["O", 0.7035, 0.9583, 0.6727], ["In", 0.5928, 0.6145, 0.7812], ["O", 0.8152, 0.7829, 0.6829], ["O", 0.7027, 0.7184, 0.9212], ["Al", 0.8481, 0.119, 0.664], ["O", 0.6196, 0.1405, 0.9059], ["Al", 0.4748, 0.3261, 0.9509], ["O", 0.081, 0.0319, 0.782], ["Al", 0.3029, 0.6694, 0.7725], ["O", 0.4401, 0.5549, 0.9129], ["In", 0.6017, 0.7317, 0.8866], ["O", 0.3149, 0.2981, 0.6764], ["O", 0.6824, 0.3323, 0.6308], ["In", 0.3493, 0.8119, 0.9408], ["O", 0.4661, 0.9961, 0.802], ["O", 0.6232, 0.3036, 0.9589], ["O", 0.5075, 0.9796, 0.9612], ["In", 0.5514, 0.8748, 0.8186], ["O", 0.8364, 0.1752, 0.961], ["O", 0.9422, 0.6365, 0.7803], ["O", 0.5075, 0.3289, 0.914], ["O", 0.9815, 0.9935, 0.962], ["O", 0.8094, 0.462, 0.9159], ["O", 0.1084, 0.3558, 0.9124], ["O", 0.7879, 0.6235, 0.7281], ["O", 0.6595, 0.0276, 0.8524], ["O", 0.3346, 0.8571, 0.6769], ["O", 0.9546, 0.184, 0.8003], ["Al", 0.4686, 0.4345, 0.8918], ["Al", 0.8885, 0.7092, 0.8089], ["O", 0.1737, 0.8101, 0.9585], ["O", 0.841, 0.6988, 0.6292], ["Al", 0.8313, 0.3341, 0.6451], ["O", 0.4438, 0.1407, 0.6803], ["O", 0.6163, 0.797, 0.6269], ["Al", 0.5395, 0.6413, 0.9441], ["O", 0.7963, 0.3597, 0.8592], ["In", 0.8144, 0.5483, 0.8757], ["In", 0.9884, 0.6381, 0.9355], ["In", 0.5024, 0.8528, 0.654], ["O", 0.2082, 0.6404, 0.9178], ["Al", 0.0153, 0.1378, 0.7157], ["In", 0.6801, 0.0223, 0.9353], ["O", 0.3624, 0.6388, 0.9603], ["In", 0.0923, 0.485, 0.7256], ["O", 0.1784, 0.168, 0.7271], ["Al", 0.6583, 0.3038, 0.9211], ["O", 0.5208, 0.869, 0.9058], ["O", 0.465, 0.3184, 0.7232], ["O", 0.6058, 0.9918, 0.722], ["O", 0.4457, 0.6825, 0.7927], ["Al", 0.1631, 0.1641, 0.6529], ["Al", 0.081, 0.3709, 0.7945], ["In", 0.3118, 0.4817, 0.66], ["Al", 0.221, 0.1007, 0.7575], ["O", 0.9828, 0.4866, 0.6326], ["O", 0.8785, 0.9833, 0.7319], ["Al", 0.8304, 0.8508, 0.9439], ["O", 0.8833, 0.4399, 0.7338], ["O", 0.1742, 0.8439, 0.633], ["In", 0.6619, 0.6675, 0.6504], ["Al", 0.3297, 0.0043, 0.6539], ["O", 0.3183, 0.6559, 0.634], ["Al", 0.4111, 0.2788, 0.8144], ["O", 0.2392, 0.7357, 0.7992], ["O", 0.1699, 0.5163, 0.685], ["O", 0.5166, 0.7275, 0.8486], ["O", 0.7462, 0.2595, 0.8056], ["O", 0.3242, 0.1895, 0.9629], ["In", 0.5543, 0.5254, 0.7129], ["Al", 0.8237, 0.5336, 0.7537], ["In", 0.5123, 0.3186, 0.6547], ["O", 0.9968, 0.6823, 0.6801], ["In", 0.871, 0.9881, 0.7757], ["O", 0.7912, 0.7838, 0.7961], ["O", 0.1703, 0.4884, 0.7662], ["Al", 0.7112, 0.3689, 0.8278], ["O", 0.0071, 0.1399, 0.678], ["O", 0.0247, 0.0235, 0.6307], ["O", 0.0412, 0.5065, 0.9595], ["O", 0.5205, 0.4956, 0.9637], ["O", 0.8683, 0.712, 0.9591], ["O", 0.3588, 0.8998, 0.8634], ["In", 0.3685, 0.5292, 0.834], ["Al", 0.0618, 0.629, 0.8054], ["In", 0.0102, 0.1755, 0.9398], ["O", 0.1838, 0.0268, 0.6744], ["O", 0.3752, 0.2175, 0.7778], ["O", 0.4886, 0.4646, 0.8117], ["O", 0.0233, 0.218, 0.8581], ["O", 0.8442, 0.9952, 0.9196], ["O", 0.9709, 0.2588, 0.729], ["Al", 0.1805, 0.4909, 0.9408], ["O", 0.4945, 0.4816, 0.6314], ["Al", 0.8343, 0.6353, 0.6934], ["O", 0.5361, 0.2659, 0.8325], ["In", 0.8489, 0.2214, 0.8407], ["In", 0.0012, 0.8547, 0.6558], ["Al", 0.3159, 0.1643, 0.7028], ["In", 0.7616, 0.2161, 0.7222], ["In", 0.6877, 0.855, 0.7117], ["O", 0.3206, 0.3702, 0.8694], ["O", 0.6866, 0.9898, 0.7849], ["O", 0.503, 0.6403, 0.6813], ["O", 0.3282, 0.1519, 0.6308], ["Al", 0.628, 0.1152, 0.7859], ["O", 0.4682, 0.9958, 0.631], ["O", 0.5753, 0.6805, 0.7401], ["In", 0.1942, 0.6949, 0.8765], ["O", 0.6242, 0.5505, 0.874], ["O", 0.6521, 0.4532, 0.7688], ["O", 0.0576, 0.7727, 0.8257], ["Al", 0.5375, 0.9995, 0.8797], ["O", 0.1686, 0.3484, 0.9626], ["O", 0.2061, 0.5294, 0.8603], ["O", 0.6618, 0.8136, 0.963], ["O", 0.264, 0.1174, 0.8296], ["Al", 0.1585, 0.3655, 0.877], ["O", 0.2864, 0.7211, 0.7384]]}, "structure_after_r2scan": {"lattice_angstrom": [[9.567, 5.524, 0.0], [-9.567, 5.524, 0.0], [0.0, 0.0, 47.38]], "sites_fractional": [["Ga", 0.9996, 0.5009, 0.5929], ["Ga", 0.1683, 0.8374, 0.5931], ["Ga", 0.003, 0.0035, 0.5922], ["Ga", 0.1672, 0.3323, 0.5935], ["Ga", 0.3332, 0.6678, 0.5937], ["Ga", 0.3312, 0.1655, 0.5918], ["Ga", 0.4986, 0.4985, 0.592], ["Ga", 0.6618, 0.8316, 0.5899], ["Ga", 0.4965, 0.0032, 0.5924], ["Ga", 0.6684, 0.3346, 0.5914], ["Ga", 0.8359, 0.671, 0.5913], ["Ga", 0.8346, 0.1666, 0.5914], ["N", 0.1662, 0.6682, 0.5801], ["N", 0.3313, 0.0008, 0.578], ["N", 0.1679, 0.1695, 0.5781], ["N", 0.3327, 0.5017, 0.5796], ["N", 0.4947, 0.8353, 0.5784], ["N", 0.5003, 0.3325, 0.5789], ["N", 0.6651, 0.6647, 0.578], ["N", 0.8332, 0.9994, 0.579], ["N", 0.6669, 0.1666, 0.5787], ["N", 0.8347, 0.5023, 0.5786], ["N", 0.0036, 0.8374, 0.5785], ["N", 0.0022, 0.3353, 0.5791], ["Ga", 0.1667, 0.6671, 0.5382], ["Ga", 0.3328, 0.9999, 0.5373], ["Ga", 0.167, 0.1673, 0.5374], ["Ga", 0.3329, 0.5002, 0.538], ["Ga", 0.4983, 0.8335, 0.5375], ["Ga", 0.4999, 0.3331, 0.5375], ["Ga", 0.6664, 0.6658, 0.5371], ["Ga", 0.8339, 0.0001, 0.5374], ["Ga", 0.6663, 0.1662, 0.5375], ["Ga", 0.8338, 0.5004, 0.5375], ["Ga", 0.0011, 0.8343, 0.5375], ["Ga", 0.001, 0.334, 0.5378], ["N", 0.0, 0.5, 0.5239], ["N", 0.1667, 0.8333, 0.5239], ["N", 0.0, 0.0, 0.5239], ["N", 0.1667, 0.3333, 0.5239], ["N", 0.3333, 0.6667, 0.5239], ["N", 0.3333, 0.1667, 0.5239], ["N", 0.5, 0.5, 0.5239], ["N", 0.6667, 0.8333, 0.5239], ["N", 0.5, 0.0, 0.5239], ["N", 0.6667, 0.3333, 0.5239], ["N", 0.8333, 0.6667, 0.5239], ["N", 0.8333, 0.1667, 0.5239], ["Ga", 0.0, 0.5, 0.4826], ["Ga", 0.1667, 0.8333, 0.4826], ["Ga", 0.0, 0.0, 0.4826], ["Ga", 0.1667, 0.3333, 0.4826], ["Ga", 0.3333, 0.6667, 0.4826], ["Ga", 0.3333, 0.1667, 0.4826], ["Ga", 0.5, 0.5, 0.4826], ["Ga", 0.6667, 0.8333, 0.4826], ["Ga", 0.5, 0.0, 0.4826], ["Ga", 0.6667, 0.3333, 0.4826], ["Ga", 0.8333, 0.6667, 0.4826], ["Ga", 0.8333, 0.1667, 0.4826], ["N", 0.1667, 0.6667, 0.469], ["N", 0.3333, 1.0, 0.469], ["N", 0.1667, 0.1667, 0.469], ["N", 0.3333, 0.5, 0.469], ["N", 0.5, 0.8333, 0.469], ["N", 0.5, 0.3333, 0.469], ["N", 0.6667, 0.6667, 0.469], ["N", 0.8333, 1.0, 0.469], ["N", 0.6667, 0.1667, 0.469], ["N", 0.8333, 0.5, 0.469], ["N", 0.0, 0.8333, 0.469], ["N", 1.0, 0.3333, 0.469], ["Ga", 0.1667, 0.6667, 0.4277], ["Ga", 0.3333, 1.0, 0.4277], ["Ga", 0.1667, 0.1667, 0.4277], ["Ga", 0.3333, 0.5, 0.4277], ["Ga", 0.5, 0.8333, 0.4277], ["Ga", 0.5, 0.3333, 0.4277], ["Ga", 0.6667, 0.6667, 0.4277], ["Ga", 0.8333, 1.0, 0.4277], ["Ga", 0.6667, 0.1667, 0.4277], ["Ga", 0.8333, 0.5, 0.4277], ["Ga", 0.0, 0.8333, 0.4277], ["Ga", 1.0, 0.3333, 0.4277], ["N", 0.0, 0.5, 0.4142], ["N", 0.1667, 0.8333, 0.4142], ["N", 0.0, 0.0, 0.4142], ["N", 0.1667, 0.3333, 0.4142], ["N", 0.3333, 0.6667, 0.4142], ["N", 0.3333, 0.1667, 0.4142], ["N", 0.5, 0.5, 0.4142], ["N", 0.6667, 0.8333, 0.4142], ["N", 0.5, 0.0, 0.4142], ["N", 0.6667, 0.3333, 0.4142], ["N", 0.8333, 0.6667, 0.4142], ["N", 0.8333, 0.1667, 0.4142], ["Ga", 0.0, 0.5, 0.3729], ["Ga", 0.1667, 0.8333, 0.3729], ["Ga", 0.0, 0.0, 0.3729], ["Ga", 0.1667, 0.3333, 0.3729], ["Ga", 0.3333, 0.6667, 0.3729], ["Ga", 0.3333, 0.1667, 0.3729], ["Ga", 0.5, 0.5, 0.3729], ["Ga", 0.6667, 0.8333, 0.3729], ["Ga", 0.5, 0.0, 0.3729], ["Ga", 0.6667, 0.3333, 0.3729], ["Ga", 0.8333, 0.6667, 0.3729], ["Ga", 0.8333, 0.1667, 0.3729], ["N", 0.1667, 0.6667, 0.3594], ["N", 0.3333, 1.0, 0.3594], ["N", 0.1667, 0.1667, 0.3594], ["N", 0.3333, 0.5, 0.3594], ["N", 0.5, 0.8333, 0.3594], ["N", 0.5, 0.3333, 0.3594], ["N", 0.6667, 0.6667, 0.3594], ["N", 0.8333, 1.0, 0.3594], ["N", 0.6667, 0.1667, 0.3594], ["N", 0.8333, 0.5, 0.3594], ["N", 0.0, 0.8333, 0.3594], ["N", 1.0, 0.3333, 0.3594], ["H", 0.3333, 1.0, 0.3379], ["H", 0.1667, 0.1667, 0.3379], ["H", 0.3333, 0.5, 0.3379], ["H", 0.5, 0.8333, 0.3379], ["H", 0.6667, 0.6667, 0.3379], ["H", 0.6667, 0.1667, 0.3379], ["H", 0.8333, 0.5, 0.3379], ["H", 0.0, 0.8333, 0.3379], ["H", 1.0, 0.3333, 0.3379], ["Ga", 0.0047, 0.4972, 0.9983], ["Ga", 0.1665, 0.8305, 0.9979], ["Ga", 0.9995, 0.9982, 0.0003], ["Ga", 0.1683, 0.3326, 0.0007], ["Ga", 0.3364, 0.6609, 0.0005], ["Ga", 0.3272, 0.1631, 0.0001], ["Ga", 0.5032, 0.4987, 0.0032], ["Ga", 0.6653, 0.8326, 0.0024], ["Ga", 0.4993, 0.9984, 0.0003], ["Ga", 0.664, 0.3288, 0.9978], ["Ga", 0.8374, 0.6715, 0.9978], ["Ga", 0.8336, 0.1673, 0.0], ["N", 0.17, 0.6649, 0.0128], ["N", 0.3316, 0.9974, 0.0127], ["N", 0.1628, 0.1646, 0.0142], ["N", 0.3353, 0.4973, 0.0146], ["N", 0.4977, 0.8308, 0.0141], ["N", 0.501, 0.3298, 0.0139], ["N", 0.6713, 0.6671, 0.0141], ["N", 0.8321, 0.9999, 0.014], ["N", 0.6657, 0.166, 0.013], ["N", 0.8343, 0.4993, 0.0102], ["N", 0.0034, 0.833, 0.0133], ["N", 0.9999, 0.3324, 0.0138], ["Ga", 0.1671, 0.6667, 0.0541], ["Ga", 0.3325, 0.9992, 0.0542], ["Ga", 0.166, 0.1664, 0.0549], ["Ga", 0.3331, 0.4996, 0.0554], ["Ga", 0.4993, 0.8329, 0.0551], ["Ga", 0.5004, 0.3321, 0.0548], ["Ga", 0.6684, 0.667, 0.0551], ["Ga", 0.8338, 0.0007, 0.0549], ["Ga", 0.6667, 0.167, 0.0544], ["Ga", 0.8335, 0.5, 0.0532], ["Ga", 0.0008, 0.8333, 0.0543], ["Ga", 0.9999, 0.3335, 0.0547], ["N", 0.0, 0.5, 0.0683], ["N", 0.1667, 0.8333, 0.0683], ["N", 0.0, 0.0, 0.0683], ["N", 0.1667, 0.3333, 0.0683], ["N", 0.3333, 0.6667, 0.0683], ["N", 0.3333, 0.1667, 0.0683], ["N", 0.5, 0.5, 0.0683], ["N", 0.6667, 0.8333, 0.0683], ["N", 0.5, 0.0, 0.0683], ["N", 0.6667, 0.3333, 0.0683], ["N", 0.8333, 0.6667, 0.0683], ["N", 0.8333, 0.1667, 0.0683], ["Ga", 0.0, 0.5, 0.1096], ["Ga", 0.1667, 0.8333, 0.1096], ["Ga", 0.0, 0.0, 0.1096], ["Ga", 0.1667, 0.3333, 0.1096], ["Ga", 0.3333, 0.6667, 0.1096], ["Ga", 0.3333, 0.1667, 0.1096], ["Ga", 0.5, 0.5, 0.1096], ["Ga", 0.6667, 0.8333, 0.1096], ["Ga", 0.5, 0.0, 0.1096], ["Ga", 0.6667, 0.3333, 0.1096], ["Ga", 0.8333, 0.6667, 0.1096], ["Ga", 0.8333, 0.1667, 0.1096], ["N", 0.1667, 0.6667, 0.1231], ["N", 0.3333, 1.0, 0.1231], ["N", 0.1667, 0.1667, 0.1231], ["N", 0.3333, 0.5, 0.1231], ["N", 0.5, 0.8333, 0.1231], ["N", 0.5, 0.3333, 0.1231], ["N", 0.6667, 0.6667, 0.1231], ["N", 0.8333, 1.0, 0.1231], ["N", 0.6667, 0.1667, 0.1231], ["N", 0.8333, 0.5, 0.1231], ["N", 0.0, 0.8333, 0.1231], ["N", 1.0, 0.3333, 0.1231], ["Ga", 0.1667, 0.6667, 0.1644], ["Ga", 0.3333, 1.0, 0.1644], ["Ga", 0.1667, 0.1667, 0.1644], ["Ga", 0.3333, 0.5, 0.1644], ["Ga", 0.5, 0.8333, 0.1644], ["Ga", 0.5, 0.3333, 0.1644], ["Ga", 0.6667, 0.6667, 0.1644], ["Ga", 0.8333, 1.0, 0.1644], ["Ga", 0.6667, 0.1667, 0.1644], ["Ga", 0.8333, 0.5, 0.1644], ["Ga", 0.0, 0.8333, 0.1644], ["Ga", 1.0, 0.3333, 0.1644], ["N", 0.0, 0.5, 0.178], ["N", 0.1667, 0.8333, 0.178], ["N", 0.0, 0.0, 0.178], ["N", 0.1667, 0.3333, 0.178], ["N", 0.3333, 0.6667, 0.178], ["N", 0.3333, 0.1667, 0.178], ["N", 0.5, 0.5, 0.178], ["N", 0.6667, 0.8333, 0.178], ["N", 0.5, 0.0, 0.178], ["N", 0.6667, 0.3333, 0.178], ["N", 0.8333, 0.6667, 0.178], ["N", 0.8333, 0.1667, 0.178], ["Ga", 0.0, 0.5, 0.2193], ["Ga", 0.1667, 0.8333, 0.2193], ["Ga", 0.0, 0.0, 0.2193], ["Ga", 0.1667, 0.3333, 0.2193], ["Ga", 0.3333, 0.6667, 0.2193], ["Ga", 0.3333, 0.1667, 0.2193], ["Ga", 0.5, 0.5, 0.2193], ["Ga", 0.6667, 0.8333, 0.2193], ["Ga", 0.5, 0.0, 0.2193], ["Ga", 0.6667, 0.3333, 0.2193], ["Ga", 0.8333, 0.6667, 0.2193], ["Ga", 0.8333, 0.1667, 0.2193], ["N", 0.1667, 0.6667, 0.2328], ["N", 0.3333, 1.0, 0.2328], ["N", 0.1667, 0.1667, 0.2328], ["N", 0.3333, 0.5, 0.2328], ["N", 0.5, 0.8333, 0.2328], ["N", 0.5, 0.3333, 0.2328], ["N", 0.6667, 0.6667, 0.2328], ["N", 0.8333, 1.0, 0.2328], ["N", 0.6667, 0.1667, 0.2328], ["N", 0.8333, 0.5, 0.2328], ["N", 0.0, 0.8333, 0.2328], ["N", 1.0, 0.3333, 0.2328], ["H", 0.3333, 1.0, 0.2543], ["H", 0.1667, 0.1667, 0.2543], ["H", 0.3333, 0.5, 0.2543], ["H", 0.5, 0.8333, 0.2543], ["H", 0.6667, 0.6667, 0.2543], ["H", 0.6667, 0.1667, 0.2543], ["H", 0.8333, 0.5, 0.2543], ["H", 0.0, 0.8333, 0.2543], ["H", 1.0, 0.3333, 0.2543], ["In", 0.1498, 0.6633, 0.6584], ["O", 0.015, 0.4707, 0.8133], ["In", 0.1013, 0.1607, 0.8231], ["O", 0.7911, 0.5641, 0.829], ["In", 0.3923, 0.9259, 0.7196], ["Al", 0.5232, 0.294, 0.7553], ["O", 0.6713, 0.5045, 0.6786], ["O", 0.8422, 0.1914, 0.6303], ["O", 0.2128, 0.368, 0.81], ["O", 0.1808, 0.319, 0.6322], ["O", 0.6108, 0.1979, 0.7544], ["O", 0.0099, 0.7031, 0.8908], ["O", 0.8188, 0.263, 0.6786], ["In", 0.2777, 0.9449, 0.8236], ["O", 0.3036, 0.0443, 0.7328], ["O", 0.7056, 0.9655, 0.6729], ["In", 0.5908, 0.6212, 0.7811], ["O", 0.8167, 0.7871, 0.6828], ["O", 0.6946, 0.7202, 0.9211], ["Al", 0.8501, 0.1255, 0.664], ["O", 0.6126, 0.1444, 0.906], ["Al", 0.4681, 0.328, 0.9509], ["O", 0.0798, 0.0395, 0.7819], ["Al", 0.3013, 0.6768, 0.7717], ["O", 0.4328, 0.5577, 0.9128], ["In", 0.5938, 0.7352, 0.8868], ["O", 0.3158, 0.3025, 0.6764], ["O", 0.6833, 0.3361, 0.6309], ["In", 0.343, 0.8146, 0.9409], ["O", 0.4647, 0.0046, 0.8026], ["O", 0.6174, 0.3068, 0.9588], ["O", 0.5025, 0.9805, 0.9614], ["In", 0.5466, 0.8798, 0.8186], ["O", 0.8328, 0.1768, 0.9611], ["O", 0.9392, 0.6437, 0.7802], ["O", 0.5007, 0.3326, 0.914], ["O", 0.9745, 0.9946, 0.9619], ["O", 0.8034, 0.4663, 0.9159], ["O", 0.1025, 0.3593, 0.9121], ["O", 0.788, 0.6302, 0.728], ["O", 0.6545, 0.0313, 0.8529], ["O", 0.3364, 0.862, 0.6767], ["O", 0.9517, 0.1916, 0.8], ["Al", 0.4625, 0.4385, 0.8916], ["Al", 0.8858, 0.7157, 0.809], ["O", 0.1681, 0.8121, 0.9589], ["O", 0.8434, 0.7018, 0.6292], ["Al", 0.833, 0.3397, 0.6451], ["O", 0.4445, 0.1445, 0.6806], ["O", 0.6209, 0.8033, 0.6272], ["Al", 0.5314, 0.6428, 0.9442], ["O", 0.7972, 0.3679, 0.8592], ["In", 0.8087, 0.554, 0.876], ["In", 0.9834, 0.641, 0.9357], ["In", 0.5047, 0.8574, 0.6539], ["O", 0.2003, 0.6436, 0.9177], ["Al", 0.0153, 0.1427, 0.7157], ["In", 0.6745, 0.0263, 0.9354], ["O", 0.3564, 0.6414, 0.9601], ["In", 0.0888, 0.4881, 0.7248], ["O", 0.1786, 0.1742, 0.7271], ["Al", 0.652, 0.3079, 0.921], ["O", 0.5135, 0.8725, 0.9059], ["O", 0.4646, 0.3239, 0.7232], ["O", 0.6068, 0.9972, 0.7221], ["O", 0.4424, 0.6884, 0.7925], ["Al", 0.1649, 0.1683, 0.6528], ["Al", 0.0754, 0.3788, 0.794], ["In", 0.314, 0.4865, 0.6596], ["Al", 0.2198, 0.1059, 0.7574], ["O", 0.9846, 0.4916, 0.6326], ["O", 0.8786, 0.988, 0.7318], ["Al", 0.8225, 0.8515, 0.9439], ["O", 0.8803, 0.4439, 0.7336], ["O", 0.1756, 0.8482, 0.633], ["In", 0.6643, 0.6713, 0.6503], ["Al", 0.3312, 0.0085, 0.6538], ["O", 0.3203, 0.6601, 0.634], ["Al", 0.4118, 0.2847, 0.8142], ["O", 0.2388, 0.7462, 0.798], ["O", 0.1721, 0.521, 0.6848], ["O", 0.5115, 0.7323, 0.8487], ["O", 0.7444, 0.265, 0.806], ["O", 0.3191, 0.1889, 0.9628], ["In", 0.5556, 0.531, 0.7128], ["Al", 0.8223, 0.5395, 0.7535], ["In", 0.5134, 0.3227, 0.6547], ["O", 0.9997, 0.6871, 0.6807], ["In", 0.8694, 0.9953, 0.7756], ["O", 0.7889, 0.791, 0.7963], ["O", 0.1656, 0.4963, 0.7656], ["Al", 0.7115, 0.3767, 0.8279], ["O", 0.0086, 0.1456, 0.6781], ["O", 0.027, 0.0274, 0.6307], ["O", 0.0351, 0.5078, 0.9596], ["O", 0.5124, 0.4968, 0.9637], ["O", 0.8617, 0.7134, 0.9591], ["O", 0.3528, 0.905, 0.8636], ["In", 0.3638, 0.5354, 0.8334], ["Al", 0.0621, 0.6392, 0.8046], ["In", 0.0051, 0.1771, 0.9395], ["O", 0.1848, 0.0312, 0.6745], ["O", 0.3746, 0.2223, 0.7777], ["O", 0.4833, 0.4694, 0.8112], ["O", 0.02, 0.2233, 0.8579], ["O", 0.8369, 0.9966, 0.9196], ["O", 0.9697, 0.2626, 0.7291], ["Al", 0.1741, 0.4932, 0.9406], ["O", 0.4963, 0.4857, 0.6315], ["Al", 0.8362, 0.64, 0.6935], ["O", 0.5364, 0.2742, 0.8328], ["In", 0.8434, 0.224, 0.8412], ["In", 0.0028, 0.8584, 0.6558], ["Al", 0.3157, 0.169, 0.7028], ["In", 0.7603, 0.2202, 0.7221], ["In", 0.6882, 0.8602, 0.7115], ["O", 0.3152, 0.3749, 0.869], ["O", 0.685, 0.996, 0.7856], ["O", 0.5047, 0.6463, 0.6812], ["O", 0.3299, 0.1558, 0.6309], ["Al", 0.6264, 0.1213, 0.7862], ["O", 0.47, 0.0001, 0.631], ["O", 0.5756, 0.6861, 0.7399], ["In", 0.1868, 0.7, 0.8765], ["O", 0.6182, 0.5558, 0.874], ["O", 0.6505, 0.4593, 0.7686], ["O", 0.0559, 0.7797, 0.8256], ["Al", 0.5309, 0.0034, 0.8799], ["O", 0.1635, 0.3503, 0.9623], ["O", 0.2028, 0.5366, 0.8604], ["O", 0.6551, 0.8137, 0.9633], ["O", 0.263, 0.1266, 0.8295], ["Al", 0.1545, 0.3718, 0.8768], ["O", 0.2891, 0.7301, 0.7377]]}, "definitions": "The barrier for holes is the channel's valence edge less the insulator's, and that for electrons is the insulator's conduction edge less the channel's. By our own rule, the glass's valence edge passes over one filled level for every 20 anions, which in oxides usually puts it 0.2 to 0.7 eV under the highest, and with nitrogen can put it further. Its conduction edge passes over up to as many empty levels that are spread over fewer than ten atoms.", "run_times": ["r²SCAN and HSE06 on the channel's crystal (4 atoms): 11 s on 16 vCPUs (Intel Xeon).", "melt, quench and vibrations of the glass with PET-MAD, 6 runs (120 atoms): 2,174 to 2,295 s each on 4 vCPUs (AMD EPYC).", "r²SCAN relaxation of the glass in the DFT code, 6 runs (120 atoms): 170 to 419 s each on 16 vCPUs (AMD EPYC).", "levels of the glass in the DFT code, once with HSE06 and twice with dielectric-dependent PBE0, 6 runs (120 atoms): 229 to 1,164 s each on 16 vCPUs (AMD EPYC, Intel Xeon).", "melt and quench of the insulator on the channel with PET-MAD, 10 runs (302 atoms): 689 to 1,858 s each on 16 vCPUs (AMD EPYC, Intel Xeon).", "r²SCAN relaxation of the stack in the DFT code, 10 runs (392 atoms): 281 to 630 s each on 16 vCPUs (AMD EPYC, Intel Xeon)."]}